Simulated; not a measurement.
{"formula": "Na2TlRhCl6", "space_group": "R3", "property": "band gap", "method": {"name": "HSE06, without phonons or spin–orbit coupling, but for the values that name the coupling", "program": "dft", "known_error": "In our tests on 13 compounds of Ru, Rh or Os without moments, to which it gave under 2.3 eV, HSE06's gap was always wider than the measured one, by 0.35 eV on average."}, "notes": ["If this gap lies between the filled and the empty d levels of Rh, excitations within that shell can absorb light far below it.", "HSE06's band edges were sought on its k-mesh, at points where the ground state's bands lie at or near their edges, and where its own levels pointed to a narrower gap. So a place that symmetry doesn't fix is usually taken from those bands, and is only rough.", "The change that spin–orbit coupling makes to the gap is from HSE06 made self-consistent with it.", "In our tests on five halides of Tl or Pb, HSE06's gap with the coupling was 0.4 to 1.0 eV narrower than the measured one.", "Coordinates of k are in the reciprocal axes of the conventional cell."], "structure": {"cell": {"a": 6.811, "c": 18.701}, "sites": [["Na", "3a", 0, 0, 0], ["Na", "3a", 0, 0, 0.4761], ["Tl", "3a", 0, 0, 0.1874], ["Rh", "3a", 0, 0, 0.6675], ["Cl", "9b", -0.0078, 0.2824, 0.7392], ["Cl", "9b", 0.0354, 0.7438, 0.5919]], "relaxed_in": "r²SCAN+rVV10", "starting_structure": "a calculated one from the Alexandria database"}, "values": {"band_gap_eV": 2.97, "gap_type": "indirect", "valence_top_at": "zone-boundary point k = (0, 0.5, 1)", "conduction_bottom_at": "zone-boundary point k = (0.5, 0, 0.5)", "least_direct_gap_eV": 3.17, "least_direct_gap_at": "near k = (0.4, 0, 1)", "band_gap_with_spin_orbit_eV": 2.94, "least_direct_gap_with_spin_orbit_eV": 3.12}, "ground_state": {"method": "r²SCAN+rVV10", "program": "dft", "energy_above_hull_meV_per_atom": 67, "band_gap_eV": 1.83, "band_gap_with_spin_orbit_eV": 1.79, "magnetic_order": "none"}, "run_times": {"this_property": ["HSE06 single point with band energies, 2 runs (10 atoms): 39 s (16 k-points, bands at 2 k-points) and 46 s (50 k-points, bands at 3 k-points) on 16 vCPUs (Intel Xeon).", "HSE06+SOC single point with band energies (10 atoms, 16 k-points, bands at 2 k-points): 2.7 min on 16 vCPUs (Intel Xeon).", "Together these used 66 vCPU-minutes."]}}